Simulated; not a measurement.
{"formula": "C15H11F2NO", "space_group": "P-1", "property": "electric field gradients and quadrupole couplings", "method": {"name": "r²SCAN+rVV10", "program": "dft", "known_error": "In our tests on 74 crystals, 83 quadrupole couplings of various elements lay typically 10% from the measured ones, and within 25% four times in five, though small ones can be far off."}, "notes": ["The gradients are for atoms at rest. Vzz is the tensor's principal value of largest size. A coupling is the size of eQVzz/h, for the isotope's tabulated quadrupole moment Q (Stone, IAEA, INDC(NDS)-0833, 2021). A site's number counts its element's sites in the structure's order.", "Our tests had no ²H, and no ¹⁴N in a molecule. Where water or a CH₃, NH₃ or NH₄ group turns, a measured coupling is an average, and can be far smaller.", "The remaining notes are on the crystal's structure and ground state.", "In a crystal of molecules, the gap in r²SCAN+rVV10 was typically 35 to 45% narrower than by G₀W₀ in our tests."], "caution": "Some of these results are doubtful; see the notes after them.", "values": {"sites": {"C1": {"Vzz_1e21_V_per_m2": 2.08, "asymmetry": 0.23}, "C2": {"Vzz_1e21_V_per_m2": 1.35, "asymmetry": 0.43}, "C3": {"Vzz_1e21_V_per_m2": 4.96, "asymmetry": 0.23}, "C4": {"Vzz_1e21_V_per_m2": -0.6, "asymmetry": 0.74}, "C5": {"Vzz_1e21_V_per_m2": 3.64, "asymmetry": 0.13}, "C6": {"Vzz_1e21_V_per_m2": 3.52, "asymmetry": 0.09}, "C7": {"Vzz_1e21_V_per_m2": 3.09, "asymmetry": 0.85}, "C8": {"Vzz_1e21_V_per_m2": 2.5, "asymmetry": 0.39}, "C9": {"Vzz_1e21_V_per_m2": 1.96, "asymmetry": 0.4}, "C10": {"Vzz_1e21_V_per_m2": 4.09, "asymmetry": 0.87}, "C11": {"Vzz_1e21_V_per_m2": 2.44, "asymmetry": 0.28}, "C12": {"Vzz_1e21_V_per_m2": 2.28, "asymmetry": 0.43}, "C13": {"Vzz_1e21_V_per_m2": 2.14, "asymmetry": 0.3}, "C14": {"Vzz_1e21_V_per_m2": 4.35, "asymmetry": 0.78}, "C15": {"Vzz_1e21_V_per_m2": 2.7, "asymmetry": 0.05}, "H1": {"Vzz_1e21_V_per_m2": 2.74, "asymmetry": 0.03, "isotope": "2H", "quadrupole_coupling_size_MHz": 0.189, "highest_NQR_line_MHz": 0.143}, "H2": {"Vzz_1e21_V_per_m2": 2.65, "asymmetry": 0.03, "isotope": "2H", "quadrupole_coupling_size_MHz": 0.183, "highest_NQR_line_MHz": 0.139}, "H3": {"Vzz_1e21_V_per_m2": 2.96, "asymmetry": 0.07, "isotope": "2H", "quadrupole_coupling_size_MHz": 0.204, "highest_NQR_line_MHz": 0.157}, "H4": {"Vzz_1e21_V_per_m2": 2.86, "asymmetry": 0.03, "isotope": "2H", "quadrupole_coupling_size_MHz": 0.197, "highest_NQR_line_MHz": 0.15}, "H5": {"Vzz_1e21_V_per_m2": 2.85, "asymmetry": 0.06, "isotope": "2H", "quadrupole_coupling_size_MHz": 0.197, "highest_NQR_line_MHz": 0.151}, "H6": {"Vzz_1e21_V_per_m2": 2.9, "asymmetry": 0.06, "isotope": "2H", "quadrupole_coupling_size_MHz": 0.2, "highest_NQR_line_MHz": 0.153}, "H7": {"Vzz_1e21_V_per_m2": 2.46, "asymmetry": 0.02, "isotope": "2H", "quadrupole_coupling_size_MHz": 0.17, "highest_NQR_line_MHz": 0.129}, "H8": {"Vzz_1e21_V_per_m2": 2.85, "asymmetry": 0.07, "isotope": "2H", "quadrupole_coupling_size_MHz": 0.197, "highest_NQR_line_MHz": 0.151}, "H9": {"Vzz_1e21_V_per_m2": 2.83, "asymmetry": 0.08, "isotope": "2H", "quadrupole_coupling_size_MHz": 0.195, "highest_NQR_line_MHz": 0.151}, "H10": {"Vzz_1e21_V_per_m2": 2.88, "asymmetry": 0.07, "isotope": "2H", "quadrupole_coupling_size_MHz": 0.199, "highest_NQR_line_MHz": 0.153}, "H11": {"Vzz_1e21_V_per_m2": 3.24, "asymmetry": 0.18, "isotope": "2H", "quadrupole_coupling_size_MHz": 0.224, "highest_NQR_line_MHz": 0.178}, "O": {"Vzz_1e21_V_per_m2": -17.2, "asymmetry": 0.09, "isotope": "17O", "quadrupole_coupling_size_MHz": 10.6, "highest_NQR_line_MHz": 3.18}, "N": {"Vzz_1e21_V_per_m2": -8.55, "asymmetry": 0.27, "Vzz_axis": "at 73° to the line to its nearest atom, an H", "isotope": "14N", "quadrupole_coupling_size_MHz": 4.23, "highest_NQR_line_MHz": 3.45}, "F1": {"Vzz_1e21_V_per_m2": 28.2, "asymmetry": 0.16}, "F2": {"Vzz_1e21_V_per_m2": 27.9, "asymmetry": 0.16}}}, "structure": {"cell": {"a": 6.742, "b": 8.328, "c": 10.162, "alpha": 89.5, "beta": 95.76, "gamma": 95.35}, "sites": [["C", "2i", -0.0024, 0.0829, 0.1745], ["C", "2i", 0.0242, 0.1908, 0.3964], ["C", "2i", 0.0694, 0.7386, 0.4971], ["C", "2i", 0.062, 0.2991, 0.63], ["C", "2i", 0.0865, 0.8447, 0.7258], ["C", "2i", 0.1948, 0.0408, 0.1979], ["C", "2i", 0.2256, 0.1532, 0.4179], ["C", "2i", 0.2817, 0.3317, 0.6063], ["C", "2i", 0.3072, 0.0737, 0.3172], ["C", "2i", 0.3056, 0.5859, 0.0468], ["C", "2i", 0.312, 0.4709, 0.1454], ["C", "2i", 0.4218, 0.3609, 0.7305], ["C", "2i", 0.4291, 0.2459, 0.8312], ["C", "2i", 0.436, 0.7253, 0.0585], ["C", "2i", 0.4498, 0.4982, 0.2562], ["H", "2i", 0.0091, 0.4011, 0.6788], ["H", "2i", 0.0409, 0.1937, 0.6945], ["H", "2i", 0.087, 0.9404, 0.9207], ["H", "2i", 0.2384, 0.8107, 0.74], ["H", "2i", 0.2108, 0.3619, 0.1345], ["H", "2i", 0.2628, 0.9841, 0.1204], ["H", "2i", 0.2969, 0.4407, 0.5448], ["H", "2i", 0.3319, 0.1344, 0.8246], ["H", "2i", 0.4607, 0.0432, 0.3336], ["H", "2i", 0.4582, 0.408, 0.3336], ["H", "2i", 0.4895, 0.1992, 0.5279], ["O", "2i", 0.2478, 0.7151, 0.5077], ["N", "2i", 0.3393, 0.1945, 0.5338], ["F", "2i", 0.178, 0.5635, 0.9372], ["F", "2i", 0.4288, 0.8336, 0.9591]], "relaxed_in": "r²SCAN+rVV10", "starting_structure": "a measured one from the Crystallography Open Database"}, "ground_state": {"method": "r²SCAN+rVV10", "program": "dft", "energy_above_hull_meV_per_atom": 256, "magnetic_order": "none"}, "notes_on_the_results": {"notes": ["By Löwdin's projections, N's p orbital along the axis of Vzz holds 1.65 electrons, and the two across it 1.21 each on average. These counts move charge from anions to cations, so they compare only between sites with like neighbours, and to about 0.03 electron. In our tests such counts followed large changes of a gradient, but not always those of about 10%.", "Where the asymmetry is near 1, Vzz's sign and axis say little.", "The remaining notes are on the crystal's structure and ground state.", "Its volume ends 8% smaller than in the measured structure from which it began. The calculation leaves out thermal and zero-point expansion."]}, "run_times": {"this_property": ["r²SCAN+rVV10 single point with electric field gradients (60 atoms, 72 k-points): 22 s on 16 vCPUs (AMD EPYC).", "r²SCAN+rVV10 single point (60 atoms, 72 k-points): 78 s on 16 vCPUs (Intel Xeon).", "Together these used 27 vCPU-minutes."]}}